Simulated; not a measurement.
{"what": "The passage of one Pt atom through monolayer 1H-MoS₂ with one S vacancy in the upper face, at 4% biaxial tension.", "series": ["Metals through monolayer 1H-MoS₂ with one S vacancy in the upper face, at 4% biaxial tension (the metal changes)", "Pt through monolayer 1H-MoS₂ with one S vacancy in the upper face, under biaxial tension (the strain changes)"], "method": "Plane-wave PAW DFT in our DFT code, with a smooth cutoff about 570 eV, Gaussian smearing of 0.01 eV, a dipole correction and a search for lower electronic states at each minimum and top. Structures, and every value that names no other method, are from r²SCAN+rVV10 on Γ alone, at its own lattice constant. The values of HSE06+rVV10, rev-vdW-DF2, RPBE are single points at those structures, and not their own minima or saddles. HSE06's rVV10 has our DFT code's own fitted damping. RPBE has no dispersion. Each value under energies includes the change that r²SCAN+rVV10 gave on a Γ-centred 3×3 k-mesh. The periodic cell is neutral, with one guest, and the sheet free-standing, with no substrate, metal film or field. Energies are static, with no zero-point or thermal terms, and with collinear spin and no spin–orbit coupling.", "search": "The learned potential PET-MAD-S 1.6 proposed the structures: it dropped the atom on up to ten spots of each face (or of one, where they're alike) and put it at 16 random places in the sheet, all within 2.5 Å of the defect's middle, and relaxed 14 ways through, of which 2 had their minima relaxed in DFT. The minima and tops given here were then relaxed in r²SCAN+rVV10, with every atom free and the cell fixed, the tops by a climbing elastic band. The atom was also dropped into the widest channel in r²SCAN+rVV10 itself. The path is the lowest over all those hops, which may be joined through copies by symmetry. Hops that looked far lower than the highest weren't climbed. No path was tried on which the atom stays behind in place of one of the sheet's, so a lower route may exist.", "lab_check": "The barriers are unchecked, as we found no measured one for a metal's passage through a known opening. Against related measurements, mostly on supported sheets or bulk crystals, r²SCAN+rVV10 missed two of our marks. Taking a top under the free atom's energy plus 0.3 eV as passable, it gave 4 of 5 reported outcomes (3 of them inferred with DFT's help), but not the only one that was blocked, Au at bilayer silica. For K on graphene it gave a binding 46% (0.46 eV) stronger, and a height just over 7% lower, than those on graphite, against marks of 25% and 7%. It met our marks on 6 bond lengths in graphene's holes (1.2% off on average; 4 are EXAFS fits of N-doped carbon powders) and on adatoms' sites and magnetism (5 of 6 right, but not Co's site).", "known_errors": "The search can miss a lower path or minimum. A second one, with other random starts and twice the effort, moved 5 of 58 random cases' barriers by over 0.1 eV: one down by 0.4 eV (53%), and four up by 8 to 14%. Another learned potential led DFT to a barrier over 0.1 eV lower in 2 of 27 (by 4 to 5%), and to such a deeper minimum in 1 of 28 (by 7% of its binding). Cells about twice as large moved 10 barriers by 0.05 eV on average (1.5% of their mean, but 45% of the smallest), and their binding energies by up to 7%, though the cases that depend most on the k-mesh weren't among them. In 4 cases VASP, on the same structures, differed by up to 0.02 eV in the barrier (at most 8%) and up to 0.13 eV in the binding energy (29% of that one).", "definitions": "A minimum counts if the guest has pulled none of the sheet's atoms from its place and lies within 3.3 Å of the defect's axis, or else only where no other was found. A landing is the lowest such one that an atom dropped from that side relaxed into, which can lie within the sheet, or at which the proposed paths stopped at over 2.1 Å from the middle on that side, if the way from there has the same top. A barrier is the path's top over that landing, so it leaves out the energy to get away again afterwards. The binding energy is the free atom's and the empty sheet's, less that of the deepest minimum that counts, which needn't lie on the path. A height is over the sheet's middle plane, as that lies about the atom. The solid metal is fcc Pt.", "empty_sheet": {"cell": "Mo27S53", "unstrained_lattice_constant_A": 3.172, "faces_are_alike": false, "widest_straight_channel_radius_to_the_nuclei_A": 1.86, "cell_moment_muB": {"r²SCAN+rVV10": 0.0, "HSE06+rVV10": 0.0, "rev-vdW-DF2": 0.0, "RPBE": 0.0}, "highest_filled_and_lowest_empty_level_from_the_upper_vacuum_eV": {"r²SCAN+rVV10": [-5.86, -5.12], "HSE06+rVV10": [-6.14, -5.0]}, "about": "This is the lowest form that was found from starts near the plain cut. One whose atoms have hopped to other sites could be lower.", "largest_move_as_the_opening_relaxed_A": 0.09}, "free_atom_moment_muB": {"r²SCAN+rVV10": 2.0, "HSE06+rVV10": 2.0, "rev-vdW-DF2": 2.0, "RPBE": 2.0}, "energies": {"barrier_from_above_eV": {"r²SCAN+rVV10": 3.79, "HSE06+rVV10": 3.59, "rev-vdW-DF2": 3.77, "RPBE": 3.69}, "barrier_from_below_eV": {"r²SCAN+rVV10": 0.95, "HSE06+rVV10": 0.7, "rev-vdW-DF2": 1.03, "RPBE": 1.13}, "binding_energy_eV": {"r²SCAN+rVV10": 6.26, "HSE06+rVV10": 6.09, "rev-vdW-DF2": 6.11, "RPBE": 4.99}, "top_over_the_free_atom_eV": {"r²SCAN+rVV10": -2.47, "HSE06+rVV10": -2.49, "rev-vdW-DF2": -2.35, "RPBE": -1.31}, "deepest_minimum_over_the_solid_metal_eV": {"r²SCAN+rVV10": -0.15}, "top_over_the_solid_metal_eV": {"r²SCAN+rVV10": 3.64}, "deepest_minimum_over_an_adatom_on_the_perfect_sheet_eV": {"r²SCAN+rVV10": -2.86, "HSE06+rVV10": -2.93, "rev-vdW-DF2": -2.75, "RPBE": -2.57}, "top_over_an_adatom_on_the_perfect_sheet_eV": {"r²SCAN+rVV10": 0.93, "HSE06+rVV10": 0.66, "rev-vdW-DF2": 1.02, "RPBE": 1.12}}, "agreement": {"barrier_from_above": "The 4 functionals span 0.20 eV (5% of r²SCAN+rVV10's value), and agree on the sign.", "binding_energy": "The 4 functionals span 1.27 eV (20% of r²SCAN+rVV10's value), and agree on the sign.", "top_over_the_free_atom": "The 4 functionals span 1.18 eV (48% of r²SCAN+rVV10's value), and agree on the sign."}, "rates": {"about": "log₁₀ of the passages a second of an atom at the upper landing, by Arrhenius's law with an assumed, and not calculated, attempt frequency of 10¹³ per second. It leaves out getting away on the far side, and the atom's leaving by easier ways.", "at_100_C": {"r²SCAN+rVV10": -38.2, "HSE06+rVV10": -35.5, "rev-vdW-DF2": -37.9, "RPBE": -36.8, "spread_in_decades": 2.7}, "at_400_C": {"r²SCAN+rVV10": -15.4, "HSE06+rVV10": -13.9, "rev-vdW-DF2": -15.2, "RPBE": -14.6, "spread_in_decades": 1.5}}, "landing_from_above": {"height_A": 1.68, "nearest_neighbours_A": {"Mo": [2.62, 2.62, 2.62]}, "guest_hirshfeld_moment_muB": 0.0, "guest_bader_charge_e": -0.43, "largest_move_of_a_sheet_atom_A": 0.07, "cell_moment_muB": {"r²SCAN+rVV10": 0.0, "HSE06+rVV10": 0.0, "rev-vdW-DF2": 0.0, "RPBE": 0.0}, "highest_filled_and_lowest_empty_level_from_the_upper_vacuum_eV": {"r²SCAN+rVV10": [-5.76, -4.95], "HSE06+rVV10": [-6.07, -4.87]}}, "landing_from_below": {"height_A": -2.62, "nearest_neighbours_A": {"S": [2.27, 2.27, 2.45], "Mo": [2.62]}, "guest_hirshfeld_moment_muB": 0.0, "guest_bader_charge_e": 0.09, "largest_move_of_a_sheet_atom_A": 0.23, "cell_moment_muB": {"r²SCAN+rVV10": 0.0, "HSE06+rVV10": 0.0, "rev-vdW-DF2": 0.0, "RPBE": 0.0}, "highest_filled_and_lowest_empty_level_from_the_upper_vacuum_eV": {"r²SCAN+rVV10": [-5.82, -5.11], "HSE06+rVV10": [-6.09, -5.04]}}, "top_of_the_path": {"height_A": -1.98, "nearest_neighbours_A": {"S": [2.15, 2.35], "Mo": [2.47, 3.06]}, "guest_hirshfeld_moment_muB": 0.0, "guest_bader_charge_e": -0.11, "sheet_bonds_opened": ["Mo–S from 2.39 to 3.66 Å"], "largest_move_of_a_sheet_atom_A": 0.97, "cell_moment_muB": {"r²SCAN+rVV10": 0.0, "HSE06+rVV10": 2.0, "rev-vdW-DF2": 0.0, "RPBE": 0.0}, "highest_filled_and_lowest_empty_level_from_the_upper_vacuum_eV": {"r²SCAN+rVV10": [-5.83, -5.43], "HSE06+rVV10": [-6.23, -5.56]}, "energy_of_bending_the_sheet_alone_eV": 2.95}, "path": {"about": "From above to below, in r²SCAN+rVV10, without the finer mesh. Energies count from the landing from above, and the images' include the smearing's entropy.", "steps": [{"minimum_eV": 0.0, "height_A": 1.68, "nearest_neighbours_A": {"Mo": [2.62, 2.62, 2.62]}}, {"hop": "climbed", "top_eV": 3.47, "images_height_A": [1.68, 1.32, 0.87, 0.77, 0.57, -0.01, -1.0, -1.04, -1.3], "images_eV": [0.0, 1.4, 2.29, 2.25, 2.6, 2.77, 3.05, 3.47, 3.37], "images_cell_moment_muB": [0.0, 0.0, 0.0, 0.0, 0.0, 0.0, 0.0, 0.0, 0.0]}, {"minimum_eV": 3.37, "height_A": -1.3, "nearest_neighbours_A": {"S": [2.21, 2.33, 2.56], "Mo": [2.38, 2.69, 2.84]}}, {"hop": "climbed", "top_eV": 3.77, "images_height_A": [-1.3, -1.6, -1.98, -2.36, -2.59, -2.62], "images_eV": [3.37, 3.49, 3.77, 3.53, 3.17, 2.85], "images_cell_moment_muB": [0.0, 0.0, 0.0, 0.0, 0.0, 0.0]}, {"minimum_eV": 2.85, "height_A": -2.62, "nearest_neighbours_A": {"S": [2.27, 2.27, 2.45], "Mo": [2.62]}}], "crosses_this_far_from_the_axis_A": 1.4, "higher_paths_tops_eV": [4.09]}, "structures": {"about": "Cartesian positions in Å, from r²SCAN+rVV10, of the guest and of 24 of the sheet's atoms about its way.", "cell": [[14.847, 8.572, 0.0], [-14.847, 8.572, 0.0], [0.0, 0.0, 17.0]], "empty": ["Mo 3.27 -1.89 -0.02", "S 4.92 -2.84 1.51", "S 4.94 -2.85 -1.52", "Mo 1.63 0.94 -0.04", "S 3.23 0.00 1.50", "S 3.29 0.02 -1.54", "Mo 4.94 0.95 0.00", "Mo -1.63 0.94 -0.04", "S 0.00 0.00 -1.51", "S -1.61 2.80 1.50", "S -1.66 2.84 -1.54", "Mo 0.00 3.77 -0.02", "S 1.61 2.80 1.50", "S 1.66 2.84 -1.54", "Mo 3.30 3.80 0.00", "Mo -3.27 -1.89 -0.02", "S -1.62 -2.80 1.50", "S -1.62 -2.86 -1.54", "Mo 1.64 -4.75 0.00", "Mo 0.00 -1.89 -0.04", "S 1.62 -2.80 1.50", "S 1.62 -2.86 -1.54", "S -3.23 0.00 1.50", "S -3.29 0.02 -1.54"], "landing_from_above": ["Pt 0.00 0.00 1.73", "Mo 3.28 -1.90 -0.01", "S 4.94 -2.85 1.51", "S 4.94 -2.85 -1.52", "Mo 1.69 0.98 -0.02", "S 3.28 0.00 1.51", "S 3.31 0.01 -1.54", "Mo 4.96 0.95 0.00", "Mo -1.69 0.98 -0.01", "S 0.00 0.00 -1.46", "S -1.64 2.84 1.51", "S -1.67 2.86 -1.54", "Mo 0.00 3.79 -0.01", "S 1.64 2.84 1.51", "S 1.67 2.86 -1.54", "Mo 3.30 3.81 0.00", "Mo -3.28 -1.90 -0.01", "S -1.64 -2.84 1.51", "S -1.64 -2.87 -1.54", "Mo 1.65 -4.77 0.00", "Mo 0.00 -1.95 -0.01", "S 1.64 -2.84 1.51", "S 1.64 -2.87 -1.54", "S -3.28 0.00 1.51", "S -3.31 0.01 -1.54"], "landing_from_below": ["Pt 1.80 1.04 -2.72", "Mo 3.28 -1.94 -0.04", "S 4.92 -2.85 1.52", "S 4.96 -2.89 -1.51", "Mo 1.65 0.95 -0.11", "S 3.22 0.00 1.42", "S 3.44 -0.10 -1.65", "Mo 4.96 0.95 -0.02", "Mo -1.65 0.95 -0.04", "S -0.05 -0.03 -1.54", "S -1.62 2.81 1.50", "S -1.69 2.85 -1.54", "Mo -0.04 3.81 -0.04", "S 1.61 2.79 1.42", "S 1.64 3.03 -1.65", "Mo 3.30 3.82 -0.02", "Mo -3.26 -1.88 -0.02", "S -1.62 -2.80 1.51", "S -1.63 -2.88 -1.54", "Mo 1.64 -4.77 0.01", "Mo 0.00 -1.91 -0.04", "S 1.62 -2.81 1.50", "S 1.62 -2.89 -1.54", "S -3.23 0.00 1.51", "S -3.30 0.03 -1.54"], "top_of_the_path": ["Pt 1.36 -0.11 -2.14", "Mo 3.37 -1.88 -0.08", "S 4.93 -2.83 1.50", "S 5.03 -2.89 -1.52", "Mo 2.01 1.11 -0.10", "S 3.39 0.00 1.47", "S 3.66 -0.06 -1.67", "Mo 5.07 0.97 0.01", "Mo -1.84 0.90 -0.20", "S -0.78 -0.30 -2.00", "S -1.60 2.72 1.42", "S -1.67 2.87 -1.59", "Mo 0.03 3.78 -0.05", "S 1.67 2.87 1.50", "S 1.76 3.00 -1.57", "Mo 3.33 3.89 0.03", "Mo -3.36 -1.92 -0.07", "S -1.65 -2.80 1.42", "S -1.79 -3.03 -1.64", "Mo 1.64 -4.74 -0.01", "Mo -0.20 -1.97 -0.27", "S 1.55 -2.70 1.34", "S 1.64 -2.90 -1.62", "S -3.30 -0.03 1.46", "S -3.56 0.00 -1.59"]}, "run_times": ["relaxation with r²SCAN+rVV10 in our DFT code (3 atoms): 6 s on 8 vCPUs (AMD EPYC).", "starting structures, relaxed by the learned potential PET-MAD-S 1.6 (80 atoms): 50 s on 4 vCPUs (AMD EPYC).", "r²SCAN+rVV10 relaxations in our DFT code, with searches for lower electronic states, 25 runs (80 to 81 atoms): 116 to 1,666 s each on 16 vCPUs (AMD EPYC, Intel Xeon).", "a search for resting places and paths, by the learned potential PET-MAD-S 1.6 (81 atoms): 946 s on 8 vCPUs (Intel Xeon).", "r²SCAN+rVV10 climbing elastic band in our DFT code, with a search for lower electronic states at its top, 5 runs (81 atoms): 1,876 to 5,667 s each on 16 vCPUs (AMD EPYC, Intel Xeon).", "single points in our DFT code, with searches for lower electronic states, by r²SCAN+rVV10, rev-vdW-DF2, RPBE, 5 runs (1 to 81 atoms): 229 to 2,068 s each on 16 vCPUs (AMD EPYC, AMD EPYC 9755, Intel Xeon).", "HSE06+rVV10 single point in our DFT code, started from r²SCAN+rVV10's, with searches for lower electronic states, 3 runs (81 atoms): 52 to 138 s each on one H100.", "single points in our DFT code, with searches for lower electronic states, by r²SCAN+rVV10 (80 atoms): 716 s on 16 vCPUs (Intel Xeon).", "HSE06+rVV10 single point in our DFT code, started from r²SCAN+rVV10's, with searches for lower electronic states, 2 runs (1 to 80 atoms): 45 to 150 s each on one H200.", "r²SCAN+rVV10 relaxation of the solid metal in our DFT code (1 atoms): 10 s on 8 vCPUs (AMD EPYC)."]}